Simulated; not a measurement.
{"formula": "ZnSnF6", "space_group": "R-3", "property": "point defect", "of": {"defect": "Sn vacancy"}, "method": {"name": "r²SCAN supercell at one k-point, searched from several starting structures in PBEsol, corrected for its size, and set against HSE06's band edges", "program": "VASP 6.6.1, with our DFT code for the band edges and the permittivity, and pydefect 0.10.1 for the correction", "known_error": "This sort of defect wasn't checked systematically, but donors' levels deeper than 0.1 eV were 0.4 eV from measured ones on average, and anion vacancies' 0.6 eV; formation energies were 0.5 eV off for Schottky and Frenkel pairs, nearly all in halides, and a like calculation of neutral oxygen vacancies was 0.8 eV off."}, "notes": ["Charges from +2 to −4 were calculated, in a supercell of 64 atoms whose images lie 10.3 Å apart. There, at one mean-value k-point, away from Γ, VASP relaxed 43 defect structures with PBEsol, and then, with r²SCAN, the best at each charge that the defect held. A relaxation stops, often at its first step in the second functional, once it is predicted to gain under 4 meV more in the first or 8 meV in the second, and that gain is counted. One that runs out of steps may have up to 50 meV left. The size correction (after Kumagai and Oba) uses a static permittivity of 5.7 to 6.4 by axis.", "Each charge's spin was chosen at a k-point that splits degenerate levels, and in PBEsol unless another came close there, so a higher one may be the true one. Only the nearest neighbours are listed, so longer bonds may be left out.", "The remaining notes are on the crystal's structure and ground state.", "The gap of a halide in r²SCAN is typically 25 to 35% too narrow, by our tests."], "caution": "Some of these results are doubtful; see the notes after them.", "structure": {"cell": {"a": 5.137, "c": 13.936}, "sites": [["Zn", "3a", 0, 0, 0], ["Sn", "3b", 0, 0, 0.5], ["F", "18f", 0.0037, 0.373, 0.2488]], "relaxed_in": "r²SCAN", "starting_structure": "a calculated one from the Materials Project"}, "values": {"stable_charges": null, "transition_levels": null, "formation_energy_with_fermi_level_at_valence_band_top_eV": null, "formation_energy_with_fermi_level_in_mid_gap_eV": null}, "ground_state": {"method": "r²SCAN", "program": "our DFT code", "energy_above_hull_meV_per_atom": 0, "magnetic_order": "none"}, "notes_on_the_results": {"notes": ["The band edges are HSE06's, by our DFT code, 6.4 eV apart. Aligned by the mean electrostatic potential, HSE06's valence-band top lies 1.34 eV below r²SCAN's, and its conduction-band bottom 0.41 eV above r²SCAN's, whose gap is 4.61 eV with the supercell's settings. These values leave out spin–orbit coupling, which hardly changes the ground state's gap. Unless it is said below, a deep level stays put while those edges move, so its depth changes by that edge's shift.", "The defect's levels aren't settled, since at a charge of +2 and 0 a run didn't finish or didn't settle.", "The study goes on without counting those runs of the defect, so none of the numbers below is settled. As the Fermi level rises through the gap, the defect's charge goes from +1 to 0, then −1, then −2, then −3, then −4. (+1/0) lies 2.09 eV above the valence-band top and 4.27 eV below the conduction-band bottom. (0/−1) lies 2.18 eV above the valence-band top and 4.17 eV below the conduction-band bottom. (−1/−2) lies 4.03 eV above the valence-band top and 2.33 eV below the conduction-band bottom. (−2/−3) lies 4.54 eV above the valence-band top and 1.82 eV below the conduction-band bottom. (−3/−4) lies 5.09 eV above the valence-band top and 1.27 eV below the conduction-band bottom.", "At a charge of −4, its 6 nearest F (at first 1.97 Å away) move about 0.45 Å outwards. At a charge of −3, with one unpaired electron and 92% of the atoms' spin on six F, its 6 nearest F (at first 1.97 Å away) move about 0.3 Å outwards. At a charge of −2, one F atom nearby moves 1.8 Å, into the empty site, and then has 2 F at 1.73 Å, while 2 other F atoms move 1.2 Å away from the site. At a charge of −1, with three unpaired electrons and 93% of the atoms' spin on six F, its 6 nearest F (at first 1.97 Å away) move by up to 0.3 Å outwards and 0.2 Å inwards. At a charge of 0, with two unpaired electrons and 88% of the atoms' spin on four F, its 6 nearest F (at first 1.97 Å away) move by up to 0.3 Å outwards and 0.5 Å inwards, and two F have formed a bond of 1.42 Å.", "Formation energy, not settled: 6.51 eV with the Fermi level in mid-gap (5.42 eV at the valence-band top and −2.09 eV at the conduction-band bottom), under the conditions of growth that favour the defect most, with a chemical potential, counted from the element at 0 K, of −9.38 eV for Sn, in equilibrium with F₂ gas at 1000 K and 1 bar and solid ZnF₂ from the Materials Project. Under the conditions that favour it least, it costs 8.55 eV more. Where the energy is below zero, the defect would form until it had moved the Fermi level.", "At a charge of 0 the defect can capture an electron from the conduction-band bottom, which frees 4.17 eV. Its luminescence isn't settled, since its levels aren't, so these numbers are only for information. The atoms then move, by 12.0 amu^½ Å in mass-weighted distance, and give 3.97 eV to phonons, so the emission peaks at 0.20 eV. Of that relaxation, 0.64 eV is the correction for the cell's size, mostly for the ions' polarisation beyond it. The motion and its forces are only those within the cell. By the forces that set off that motion, the phonons' mean energy is 104 meV, and so the Huang–Rhys factor is 38. That makes the band 1.52 eV wide at half its height in the cold, and 1.54 eV at 300 K. The two states' parabolas cross 0.00 eV up, which is the classical barrier to capture without light. Any error in HSE06's gap passes into these energies.", "At a charge of +2 and 0 at least one starting structure didn't settle, or rearranged the whole cell, and is left out. At a charge of −2 or above, the vacancy's holes can bond the anions around it in many ways. So further starting structures brought those anions together, or moved one towards the empty site. The most promising new structures, if any, were also relaxed in r²SCAN, and count where it finds them clearly lower. A still lower one isn't ruled out. Not every starting structure settled in the search for a distortion that traps a hole at a charge of −4, so a lower state at a charge of −3 may have been missed.", "These further numbers aren't settled. At a charge of −3 the search for a trapped hole found one that is bound by 6.40 eV, but without the hole that structure relaxes in PBEsol to 0.61 eV below the counted one at −4."]}, "run_times": {"this_property": ["Our DFT code, r²SCAN single point (8 atoms, 98 k-points): 6 s on 4 vCPUs (AMD EPYC).", "Our DFT code, HSE06 single point (8 atoms, 4×4×4 k-mesh): 11 s on 16 vCPUs (AMD EPYC).", "Our DFT code, r²SCAN single point with band energies (8 atoms, 6×6×6 k-mesh, bands at 4 k-points): 7 s on 4 vCPUs (AMD EPYC).", "Our DFT code, r²SCAN DFPT Γ-point phonons, permittivity and Born charges with their ground state (8 atoms, 98 k-points, further k-points of its own for the field's response): 11 s on 16 vCPUs (AMD EPYC).", "pydefect, finite-size charge corrections, 48 runs: 2 to 4 s each on 4 vCPUs, summing to 1.8 min.", "Its runs, timed or not, include those on the perfect crystal, and any on an element, but not those behind its hull of competing phases."]}}